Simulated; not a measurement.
{"formula": "CuGaS2", "space_group": "I-42d", "property": "the optical frequencies, with the atoms that move in each", "method": {"name": "lattice dynamics at Γ, starting from the crystal as relaxed in vdW-DF3-opt2", "program": "VASP 6.6.1", "run_in": "vdW-DF3-opt2", "as_run": ["VASP calculated the vibrations at Γ from displacements in vdW-DF3-opt2, for the relaxed crystal."], "in_general": "The harmonic frequencies at the zone centre of the primitive cell are calculated in the ground state's own method and magnetic order, for a metal or an insulator. They leave out the longitudinal shift, anharmonicity and the rest of the zone, so they can't show that a crystal is stable. Against 15 or more crystals' measurements, r²SCAN's and HSE06's highest frequency was typically 2 or 3% off, more if soft. Our DFT code gives the force constants, or VASP the forces on displaced atoms, from which our own scripts take them. The scripts impose the crystal's symmetry and the acoustic sum rule, and find the modes."}, "notes": ["VASP calculated the vibrations at Γ from displacements in vdW-DF3-opt2, for the relaxed crystal."], "values": {"lowest_optical_vibration_at_Γ_in_cm⁻¹": 78, "highest_vibration_at_Γ_without_the_longitudinal_shift_in_cm⁻¹": 347}, "structure": {"cell": {"a": 5.336, "c": 10.566}, "sites": [["Cu", "4a", 0, 0, 0], ["Ga", "4b", 0, 0, 0.5], ["S", "8d", 0.2474, 0.25, 0.125]], "relaxed_in": "vdW-DF3-opt2", "starting_structure": "a measured one from the Crystallography Open Database"}, "notes_on_the_results": {"notes": ["Optical vibrations at Γ in cm⁻¹, each with the element that has the largest share of its kinetic energy: 78 (×2, 73% Cu), 95 (49% Cu), 104 (72% Cu), 114 (×2, 59% Ga), 167 (×2, 51% Cu), 194 (64% Ga), 255 (72% S), 268 (×2, 77% S), 292 (100% S), 298 (100% S), 319 (×2, 68% S), 330 (100% S), 339 (×2, 81% S), 344 (81% S), 347 (83% S). In a polar crystal these are the transverse frequencies.", "Each element's frequency in cm⁻¹, if one of its atoms moved in every primitive cell, all in step, with the other atoms held, as a root mean square over sites and directions: Cu 134, Ga 195 and S 286. The root mean square of all the frequencies at Γ, with the three acoustic ones as zero, is 234 cm⁻¹."]}, "run_times": {"this_calculation": ["VASP, vdW-DF3-opt2 forces in one displaced cell for Γ phonons, 12 runs (8 atoms, 245 k-points): 2.1 to 4.1 min each on 16 vCPUs, summing to 38 min."]}}